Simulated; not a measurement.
{"formula": "Cs2VCl4", "space_group": "I4/mmm", "property": "magnetic ground state among collinear orders", "method": {"name": "r²SCAN+U+rVV10 (U = 1 eV on V)", "program": "dft", "known_error": "On oxides and halides with a U in our tests, it told rightly whether a magnet has a net moment or is an antiferromagnet in 158 of 184, missed measured ordered moments by 0.3 μB on average, and gave an order to 10 of 11 that really have none. Its competing phases and elements may have used any of our builds. Put on one zero, their energies agreed within 0.13 meV per atom in nine of ten, but about one magnetic run in fifty ended in another state."}, "notes": ["The moments are spins alone, and a site's is that within a sphere whose radius is about 0.4 of its atom's shortest bond.", "In our tests on five chlorides and bromides, the gap in r²SCAN with a U was up to 1.5 eV too narrow."], "caution": "Some of these results are doubtful; see the notes after them.", "values": {"magnetic_order": "antiferromagnetic", "kind_of_order_is_decided_in_this_method": true, "net_moment_μB_per_formula_unit": 0.0, "site_moments_μB": {"V": [2.51, -2.51]}, "list_of_orders": [{"order": "the ground state's order (spins opposed in all of the V–V pairs at 5.04 Å and half at 9.12 Å)", "energy_meV_per_magnetic_atom": -28}, {"order": "spins opposed in half of the V–V pairs at 5.04 Å and half at 9.12 Å", "energy_meV_per_magnetic_atom": -14.5}, {"order": "parallel spins", "energy_meV_per_magnetic_atom": 0}, {"order": "spins opposed in none of the V–V pairs at 5.04 Å and all at 9.12 Å", "energy_meV_per_magnetic_atom": 0.0}]}, "structure": {"cell": {"a": 5.044, "c": 16.782}, "sites": [["Cs", "4e", 0, 0, 0.3552], ["V", "2a", 0, 0, 0], ["Cl", "4c", 0, 0.5, 0], ["Cl", "4e", 0, 0, 0.1494]], "relaxed_in": "r²SCAN+U+rVV10 (U = 1 eV on V)", "starting_structure": "a calculated one from the Alexandria database"}, "ground_state": {"method": "r²SCAN+U+rVV10", "program": "dft", "energy_above_hull_meV_per_atom": 23}, "notes_on_the_results": {"notes": ["By their coarse meshes of k-points, the list's energies can be several meV off.", "Spins are opposed in all of the V–V pairs at 5.04 Å and in none at 7.13 Å. The spins form alternating (110) layers, 3.6 Å apart. The pairs that Cl bridges at over 140° are V–Cl–V at 5.04 Å (180°), all opposed.", "This is the lowest state found from five collinear starts. The list's distances and energies, per V, are from rougher runs with fewer k-points, on the structure relaxed from parallel spins. With the full k-points, and relaxed only where that promised a gain, this state lies 28 meV per V below parallel spins. Relaxing this order promised next to no gain, so its structure is the one to which the parallel start relaxed. The list leaves out the state without moments, which lies at +3103."]}}